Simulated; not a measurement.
{"property": "cleavage", "host": "RhSi", "host_structure": "B20", "plane": "(1 0 0)", "series": ["The cleavage of B20 RhSi", "The cleavage of B20 crystals on (1 0 0)"], "definition": "The work of separation is the energy to part the crystal at a cut, per unit area, and so is the sum of the two new faces' energies. The rigid one moves the two sides apart with no atom relaxed, and the traction is its slope with the opening. The cut is the one with the lowest relaxed work that was found in the plane's own cell, and the lowest work also counts any wider cell that was searched. Griffith's toughness is the stress intensity at which a sharp mode-I crack on this plane releases the lowest work, by anisotropic elasticity in plane strain. It is given as a range over the directions of the crack's front. It leaves out lattice trapping and plastic flow, so a ductile metal's real toughness is far higher. The z axis is the plane's normal, so a slab's upper face is (1 0 0).", "method": "r²SCAN in VASP 6.6.1 (a patched build), on 32 atoms that are 18.7 Å thick, in a cell of 4.68 × 4.68 Å, with about 12.5 Å of vacuum once they're apart. The learned potential PET-MAD ranked 12 cuts of the plane's own cell, and searched the lowest for other forms, in 118 relaxations from shakes and bursts of heat. It searched 3 doubled cells likewise, for reconstructions and stepped cuts, in 1238 more. r²SCAN then relaxed the starts that are listed, and every value and structure here is DFT's. No atom was added or removed, and a reconstruction of a longer period would be missed. Proposed forms in which a layer peels off were left out, since in a metastable crystal they begin another phase. So were clean faces on which the search's heat or hard shakes had put an atom on another element's site, or sunk one metal below another, which takes diffusion. The slab's middle, with 8 of its atoms, was held as in the crystal. The rest was relaxed on 25 k-points, and the energy is on 72 k-points, with Methfessel–Paxton smearing of 0.2 eV and, where its faces differ, a dipole correction. A relaxation had that only if the slab has a gap and its two vacuum levels differ by over 1 eV. The closed cell has the same points in the plane, and its cut was opened by lengthening its third vector, with fewer points along that as it opens, which can move the curve's tail by up to 3% of the work. All values are from plane waves to 600 eV and the PAW datasets Rh_sv_GW and Si. Stresses were corrected for the basis's Pulay stress. Moments, parallel on each face, were tried on any d elements among the atoms that lose bonds. A magnetic state is given if it's over 4 meV lower, so where moments are just setting in, a traction can be too high by a few per cent of the peak. PBEsol, RPBE and r²SCAN+rVV10 repeated the key energies, and the traction at r²SCAN's peak, as single points on its structures, strained to their own lattices, but for r²SCAN+rVV10, which is on r²SCAN's. The other functionals had the starting moments of r²SCAN's magnetic states, and tried no others. Bader's charges are from critic2. Neighbours are listed out to 3.03 Å, or to 1.22 times the nearest one's distance if that is more, and gaps are those on the k-mesh. There is no spin–orbit coupling, zero-point motion or temperature.", "known_errors": "The main method missed its check against published measurements, most of them taken from abstracts or at second hand: Griffith's toughness was off by 64% (1.3 MPa√m) at the median of 12 measured planes of metallic crystals, and too low in 9, as plastic flow adds to the real one, and the order was right in 60% of the pairs whose measurements differ by over 30%. The plane of lowest toughness was one that is seen to cleave most readily in 36 of 47 crystals. In a sample of planes, a finer k-mesh or a thicker slab moved the work by under 1%, but by 3% where a face reconstructs deeply. Single points in a second code, our DFT code, on the same structures gave most works within 2%, and all within about 4%. With dispersion a slab still attracts its images: twice the vacuum raised such functionals' works by up to 0.013 J/m², which is 3% of a layered crystal's. A harder search of the wider cells was then added wherever a wider form competes, except in metallic elements, but such a plane may have a still lower one. The traction is that of the cut of the lowest rigid work, and on the learned potential another cut's peak is over 10% lower in 4% of planes.", "rigid_work_of_separation_J_per_m2": {"r2SCAN": 3.34, "PBEsol": 3.71, "RPBE": 2.71, "r2SCAN+rVV10": 4.0}, "relaxed_work_of_separation_J_per_m2": {"r2SCAN": 3.03, "PBEsol": 3.42, "RPBE": 2.43, "r2SCAN+rVV10": 3.69}, "agreement_on_the_lowest_work": "The methods span 1.26 J/m², or 40% of their mean size.", "peak_traction_GPa": {"r2SCAN": 25.1, "PBEsol": 26.8, "RPBE": 22.1, "r2SCAN+rVV10": 26.6}, "agreement_on_the_traction": "The methods span 4.7 GPa, or 19% of their mean size.", "opening_at_the_peak_r2SCAN_ang": 0.45, "Griffith_toughness_r2SCAN_MPa_sqrt_m": [0.92, 0.92], "stiffness_along_the_normal_r2SCAN_GPa": 359, "cut": {"bonds_broken_in_the_cell": "2 Rh–Si of 2.48 Å, 2 Rh–Si of 2.52 Å, 2 Rh–Si of 2.53 Å, 4 Rh–Rh of 2.89 Å, 4 Si–Si of 2.90 Å", "outermost_atoms": "1 Rh + 1 Si on both faces", "gap_between_its_atomic_planes_ang": 1.43, "bonds_broken_per_nm2": 63.9, "rigid_work_per_broken_bond_r2SCAN_eV": 0.33}, "perfect_crystal_r2SCAN": {"space_group": "P2_13 (198)", "conventional_cell_to_which_the_indices_refer": {"a_ang": 4.682}, "atoms": [{"element": "Rh", "neighbours_ang": "3 Si at 2.481, 4 Si at 2.525, 6 Rh at 2.891", "bader_charge_e": -0.85}, {"element": "Si", "neighbours_ang": "3 Rh at 2.481, 4 Rh at 2.525, 6 Si at 2.900", "bader_charge_e": 0.85}]}, "rigid_opening_r2SCAN": {"columns": ["opening_ang", "energy_J_per_m2", "traction_GPa"], "rows": ["0 | 0.0 | 0.01", "0.15 | 0.129 | 15.5", "0.3 | 0.424 | 22.8", "0.45 | 0.787 | 25.1", "0.6 | 1.162 | 24.5", "0.8 | 1.625 | 21.4", "1.05 | 2.102 | 16.5", "1.4 | 2.568 | 10.6", "1.9 | 2.94 | 5.23", "2.6 | 3.18 | 2.07", "3.6 | 3.299 | 0.55", "apart | 3.344 | –"]}, "starts_on_the_coarser_mesh_r2SCAN": [{"start": "the rigid cut", "cut": {"bonds_broken_in_the_cell": "4 Rh–Si of 2.48 Å, 8 Rh–Si of 2.53 Å, 8 Rh–Rh of 2.89 Å, 4 Si–Si of 2.90 Å", "outermost_atoms": "1 Rh on both faces", "shape": "the sides interlock by 1.43 Å"}, "work_J_per_m2": 6.13, "ended": "with atoms on other sites"}, {"start": "the rigid cut", "work_J_per_m2": 3.03, "ended": "as the one given"}, {"start": "another start's end, with its atoms renumbered", "work_J_per_m2": 6.12}, {"start": "the potential's lowest", "work_J_per_m2": 3.03}, {"start": "a shake of the best", "work_J_per_m2": 3.03}], "relaxed_slab_r2SCAN": {"work_function_eV": 4.54, "outermost_atoms_of_either_face": [{"element": "Rh", "depth_ang": 0.0, "moved_outwards_ang": -0.13, "moved_sideways_ang": 0.09, "neighbours_ang": "1 Si at 2.398, 1 Si at 2.408, 1 Si at 2.430, 1 Si at 2.444, 1 Si at 2.537, 1 Rh at 2.818, 2 Rh at 2.922", "bader_charge_e": -0.88}, {"element": "Si", "depth_ang": 0.05, "moved_outwards_ang": -0.15, "moved_sideways_ang": 0.09, "neighbours_ang": "1 Rh at 2.398, 1 Rh at 2.417, 1 Rh at 2.449, 1 Rh at 2.469, 1 Rh at 2.537, 1 Si at 2.728, 1 Si at 2.802, 1 Si at 2.961", "bader_charge_e": 0.72}, {"element": "Si", "depth_ang": 0.68, "moved_outwards_ang": 0.08, "moved_sideways_ang": 0.06, "neighbours_ang": "1 Rh at 2.430, 2 Rh at 2.449, 1 Rh at 2.497, 1 Rh at 2.589, 1 Rh at 2.651, 1 Si at 2.802, 1 Si at 2.895, 1 Si at 2.949, 1 Si at 2.961, 1 Si at 2.990", "bader_charge_e": 0.77}, {"element": "Rh", "depth_ang": 0.8, "moved_outwards_ang": -0.01, "moved_sideways_ang": 0.03, "neighbours_ang": "3 Si at 2.453, 1 Si at 2.469, 1 Si at 2.497, 1 Si at 2.537, 2 Rh at 2.873, 3 Rh at 2.924", "bader_charge_e": -0.78}, {"element": "Si", "depth_ang": 2.24, "moved_outwards_ang": 0.0, "moved_sideways_ang": 0.0, "neighbours_ang": "1 Rh at 2.408, 2 Rh at 2.486, 1 Rh at 2.498, 2 Rh at 2.514, 1 Rh at 2.537, 1 Si at 2.728, 3 Si at 2.895, 1 Si at 2.906, 1 Si at 2.990", "bader_charge_e": 0.98}], "structure": {"cell_ang": [[4.682, 0.0, 0.0], [0.0, 4.682, 0.0], [0.0, 0.0, 29.8]], "atoms_ang": ["Rh -0.807 -0.725 6.376", "Si -1.583 -2.993 6.426", "Si -3.141 -0.750 7.052", "Rh -3.935 -3.068 7.175", "Rh -1.627 -3.951 8.645", "Si -0.740 -1.603 8.617", "Si -3.947 -3.947 9.469", "Rh -3.062 -1.613 9.492", "Rh -0.720 -0.732 10.949", "Si -1.602 -3.079 10.967", "Si -3.082 -0.739 11.814", "Rh -3.963 -3.059 11.836", "Rh -1.626 -3.967 13.274", "Si -0.740 -1.602 13.298", "Si -3.943 -3.943 14.160", "Rh -3.056 -1.626 14.185", "Rh -0.715 -0.715 15.615", "Si -1.602 -3.081 15.639", "Si -3.081 -0.740 16.501", "Rh -3.967 -3.056 16.526", "Rh -1.621 -3.965 17.963", "Si -0.741 -1.602 17.985", "Si -3.943 -3.945 18.833", "Rh -3.061 -1.609 18.850", "Rh -0.721 -0.728 20.308", "Si -1.605 -3.077 20.331", "Si -3.081 -0.738 21.183", "Rh -3.968 -3.073 21.154", "Rh -1.594 -3.956 22.624", "Si -0.800 -1.591 22.747", "Si -3.925 -4.031 23.373", "Rh -3.149 -1.616 23.424"]}}, "run_times": ["r²SCAN relaxation of the crystal, in VASP (8 atoms): 1,737 s on 32 vCPUs (AMD EPYC).", "a search of cuts and their faces on the learned potential PET-MAD (32 atoms): 750 s on 16 vCPUs (Intel Xeon).", "r²SCAN relaxation of a slab, in VASP, 4 runs (32 atoms): 376 to 2,327 s each on 32 vCPUs (AMD EPYC, Intel Xeon).", "r²SCAN trial of moments, in VASP, 2 runs (32 atoms): 896 to 1,241 s each on 32 vCPUs (AMD EPYC).", "r²SCAN relaxation of a slab, from a shake, in VASP (32 atoms): 1,573 s on 32 vCPUs (AMD EPYC).", "r²SCAN single point of a slab, in VASP, 4 runs (32 atoms): 346 to 2,308 s each on 32 vCPUs (AMD EPYC, Intel Xeon).", "r²SCAN single point of the closed cell, in VASP (32 atoms): 728 s on 32 vCPUs (AMD EPYC).", "r²SCAN single point of a partly opened cut, in VASP, 10 runs (32 atoms): 572 to 1,060 s each on 32 vCPUs (AMD EPYC, Intel Xeon).", "PBEsol relaxation of the crystal, in VASP (8 atoms): 66 s on 32 vCPUs (AMD EPYC).", "PBEsol single point of the closed cell, in VASP (32 atoms): 506 s on 32 vCPUs (AMD EPYC).", "PBEsol single point of a slab, in VASP, 2 runs (32 atoms): 534 to 602 s each on 32 vCPUs (AMD EPYC).", "PBEsol single point of a partly opened cut, in VASP (32 atoms): 571 s on 32 vCPUs (Intel Xeon).", "RPBE relaxation of the crystal, in VASP (8 atoms): 128 s on 32 vCPUs (AMD EPYC).", "RPBE single point of the closed cell, in VASP (32 atoms): 554 s on 32 vCPUs (AMD EPYC).", "RPBE single point of a slab, in VASP, 2 runs (32 atoms): 772 to 1,776 s each on 32 vCPUs (AMD EPYC).", "RPBE single point of a partly opened cut, in VASP (32 atoms): 446 s on 32 vCPUs (Intel Xeon).", "r²SCAN+rVV10 single point of the closed cell, in VASP (32 atoms): 614 s on 32 vCPUs (AMD EPYC).", "r²SCAN+rVV10 single point of a slab, in VASP, 2 runs (32 atoms): 1,242 to 1,678 s each on 32 vCPUs (AMD EPYC, Intel Xeon).", "r²SCAN+rVV10 single point of a partly opened cut, in VASP (32 atoms): 1,137 s on 32 vCPUs (AMD EPYC).", "a search of faces in a wider cell on the learned potential PET-MAD, 6 runs (64 atoms): 735 to 2,429 s each on 16 vCPUs (AMD EPYC).", "r²SCAN phonons and stiffness of the unstrained crystal, in VASP (32 atoms): 4,764 s on 32 vCPUs (AMD EPYC)."]}